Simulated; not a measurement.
{"formula": "Zn2ScAsO6", "space_group": "C2/c", "property": "electronic permittivity and Born charges", "method": {"name": "HSE06 perturbation theory, with the ions held, on the structure from r²SCAN", "program": "dft", "known_error": "In our tests of HSE06 on 19 crystals without moments, the electronic permittivity was typically 2% from the measured one, and at worst 35% too low."}, "notes": ["The indices and the reflectance, at normal incidence, hold well below the gap and above the vibrations, and the polarisability is by Clausius and Mossotti's relation. A single permittivity is a mean over directions, and the single index and the reflectance follow from the mean electronic permittivity. The principal indices are listed lowest first, and the birefringence is their spread.", "Tensors have x along a and y in the plane of a and b, and a Born tensor is that of the atom at its site's listed position, with a row for each direction of the field. An element's sites are numbered in the structure's order.", "The structure's stability wasn't tested in HSE06.", "The remaining notes are on the crystal's structure and ground state.", "The gap in r²SCAN is typically 20 to 30% too narrow, by our tests."], "structure": {"cell": {"a": 9.405, "b": 8.926, "c": 5.298, "beta": 97.2}, "sites": [["Zn", "8f", 0.1794, 0.0943, 0.295], ["Sc", "4e", 0, 0.4072, 0.25], ["As", "4e", 0, 0.7702, 0.25], ["O", "8f", 0.1019, 0.2495, 0.0615], ["O", "8f", 0.1092, 0.3991, 0.6298], ["O", "8f", 0.1235, 0.0995, 0.6406]], "relaxed_in": "r²SCAN", "starting_structure": "a calculated one from the Alexandria database"}, "values": {"electronic_permittivity": 3.76, "refractive_index": 1.94, "principal_refractive_indices": [1.866, 1.97, 1.98], "birefringence": 0.114, "reflectance_below_the_gap": 0.102, "electronic_polarisability_Å3_per_formula_unit": 12.6, "electronic_permittivity_tensor": [[3.49, 0, -0.07], [0, 3.88, 0], [-0.07, 0, 3.91]], "born_charges_e": [{"site": "Zn", "mean": 2.25, "tensor": [[2.36, 0.02, 0.11], [0.05, 2.17, 0.06], [0.04, -0.07, 2.2]]}, {"site": "Sc", "mean": 3.66, "tensor": [[2.64, 0, -0.19], [0, 4.15, 0], [-0.4, 0, 4.21]]}, {"site": "As", "mean": 4.61, "tensor": [[4.02, 0, -0.55], [0, 4.91, 0], [-0.16, 0, 4.89]]}, {"site": "O1", "mean": -2.08, "tensor": [[-1.56, 0.36, -0.18], [0.48, -2.08, -0.15], [-0.12, -0.25, -2.6]]}, {"site": "O2", "mean": -2.3, "tensor": [[-2.27, -0.17, 0.03], [-0.08, -2.41, 0.03], [0.01, 0.06, -2.22]]}, {"site": "O3", "mean": -2.0, "tensor": [[-1.85, 0.53, 0.42], [0.64, -2.22, -0.06], [0.35, -0.02, -1.93]]}]}, "ground_state": {"method": "r²SCAN", "program": "dft", "energy_above_hull_meV_per_atom": 70, "magnetic_order": "none"}, "run_times": {"this_property": ["HSE06 single point (20 atoms, 24 k-points): 18 s on 16 vCPUs (Intel Xeon).", "HSE06 DFPT permittivity and Born charges with their ground state (20 atoms, 24 k-points, further k-points of its own for the field's response): 2.4 min on 16 vCPUs (Intel Xeon).", "Together these used 42 vCPU-minutes."]}}